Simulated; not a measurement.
{"formula": "Cr3Si", "space_group": "R-3c", "property": "the elastic constants, and the bulk, shear and Young's moduli, in HSE06+D3", "method": {"name": "small strains in HSE06, starting from the crystal as relaxed in HSE06+D3", "program": "dft", "run_in": "HSE06+D3", "as_run": ["The DFT code strained the relaxed crystal in HSE06+D3. Its stresses aren't corrected for its coarse k-mesh, since r²SCAN may not hold this insulator's state."], "by_quantity": ["elastic constant C₁₁, elastic constant C₁₂, elastic constant C₁₃, elastic constant C₃₃, elastic constant C₄₄, elastic constant C₆₆: HSE06+D3; in the listed cell's axes, as a mean over any domains of the calculated R-3c structure"], "in_general": "The crystal is relaxed in HSE06, with D3 dispersion if its ground state is in HSE06+D3 or has layers, chains or molecules, and strained slightly along each independent direction, in its magnetic order. Each cell's atoms are relaxed on a coarse k-mesh, and r²SCAN's change of stress on a fine one corrects for that, except in magnetic, correlated or nearly gapless insulators. The moduli are Hill's means at 0 K. The DFT code relaxes the crystal and each strained cell's atoms, and gives the stresses. Our own scripts combine them and fit the constants."}, "notes": ["The DFT code strained the relaxed crystal in HSE06+D3. Its stresses aren't corrected for its coarse k-mesh, since r²SCAN may not hold this insulator's state."], "values": {"bulk_modulus_in_HSE06+D3_in_GPa": 110, "shear_modulus_in_HSE06+D3_in_GPa": 84, "Young's_modulus_in_HSE06+D3_in_GPa": 200}, "structure": {"cell": {"a": 6.796, "c": 8.248}, "sites": [["Cr", "18e", 0.2727, 0, 0.25], ["Si", "6b", 0, 0, 0]], "relaxed_in": "HSE06+D3", "starting_structure": "a measured one from the Crystallography Open Database"}, "notes_on_the_results": {"notes": ["Elastic constants in GPa (atoms relaxed under strains of about 1%, x along a and y in the plane of a and b): C₁₁ = 233, C₁₂ = 64.9, C₁₃ = 28.2, C₃₃ = 281, C₄₄ = 68.3, C₁₄ = −1.3.", "A polycrystal, by Hill's mean: bulk modulus 110 GPa, shear modulus 83.7 GPa, Young's modulus 200 GPa, Poisson's ratio 0.20."]}, "run_times": {"this_calculation": ["HSE06+D3 relaxation in a fixed cell for the elastic constants, 5 runs (8 atoms, 108 k-points, spin-polarised): from 2.3 min (4 steps) to 14 min (5 steps) on 16 vCPUs, summing to 37 min."]}}